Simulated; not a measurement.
{"material": "amorphous SiO₂/largely crystalline HfO₂ with an oxide layer of Y, at 3.6×10¹⁴ cations/cm²", "family": "thinner and thicker dipole layers between amorphous silica and largely crystalline hafnia", "design": {"dopant": "Y", "codopant": null, "share": 50, "cations": 4}, "added_cations_1e14_per_cm2": {"Y": 3.63}, "method": "Learned potentials made this structure. NEP89 quenched the two films, and PET-MAD relaxed them, and then, with every mass set to 25 u, melted the middle of the stack at 5000 K, held it at 3200 K for 4.5 ps, cooled it to 1400 K in 9 ps and then to 100 K, and relaxed it. r²SCAN at 500 eV (PAW, Γ point, dipole correction) then relaxed it for up to 12 steps, towards 0.12 eV/Å. Atoms tagged 0 stayed where the potentials put them, and those tagged 2 moved as one body. The undoped stacks' and crystalline oxides' values were calculated beforehand in the DFT code, with the same PAW files. A threshold shift is the vacuum step of a blank, which is the same stack with a layer of HfO₂, less this stack's. The blank's layer has as many cations as this one. What HSE06 adds to the blank is taken from a blank with eight. No cell was tested for whether bonds still join the silica to the hafnia.", "check_against_measurements": "At this dose the method failed its check. With La, Al and Y, mean shifts from the blank were 0.165 V off, where predicting no shift gives 0.166, though the three came out in the measured order. From the stack with no layer, which wasn't the check's zero, they were 0.05 V off. The measured values were interpolated or scaled from other doses, and the other elements and quantities are unchecked at this one. Measured with Y alone, in other stacks: −0.14 V for 0.1 nm of its oxide, and −0.22 V for 0.7 nm (Zheng et al., IEEE Transactions on Electron Devices, 2022).", "limits": "There is no silicon channel, gate metal or fixed charge, and the layer was put at the interface by hand. The potentials have no explicit long-range electrostatics. PET-MAD's energies favour large dipoles more than r²SCAN's do, so it probably exaggerates differences between layers. The slab's free faces can set its gap. The melt's height is fixed by an assumed volume for each oxide, which the added thickness mostly repeats.", "note": "This is one small glass. Its step scatters from glass to glass by 0.6 to 1.2 V, depending on the layer, so only the mean of many is a prediction. A state's shares are as the DFT code divides it among the atoms, and another division would give other shares.", "zero_of_the_shifts": "The blank only adds HfO₂ to HfO₂, which should shift nothing, yet its vacuum step lies 0.21 ± 0.05 V from that of the stack with no layer, for an unknown cause. So the zero of these shifts is unsure by about that much, and those from the blank were mostly more negative than the measured ones. This layer's mean shift is negative from the blank and positive from the stack with no layer, so the calculation doesn't show which way it moves a threshold.", "threshold_shift_of_all_cells_V": {"mean": -0.165, "standard_error": 0.071, "cells": 128, "mean_from_the_stack_with_no_layer": 0.048}, "r2SCAN": {"vacuum_step_hafnia_less_silica_eV": -0.835, "slab_gap_eV": 4.239, "highest_filled_state_shares": {"Si": 0.0, "O": 0.94, "Hf": 0.04, "Y": 0.01}, "lowest_empty_state_shares": {"Si": 0.0, "O": 0.42, "Hf": 0.57, "Y": 0.01}, "threshold_shift_V": -0.878, "largest_force_left_eV_per_angstrom": 0.098, "dopants": {"Y": {"effective_coordination_number": 4.88, "oxygen_bond_angstrom": 2.237, "share_of_its_oxygens_on_Si": 0.73, "share_of_its_oxygens_on_Hf": 0.5}}, "Si_O_Si_bridges": 41, "oxygens_on_one_Si": 14, "O_O_bonds": 0}, "structure_from_the_learned_potentials": {"cell_angstrom": [10.5, 10.5, 29.0], "elements": "Si O Si O O O O Si Si Si O Si Si O O O O O Si O O O Si Si O O Si O O Si Si O Si O O O O O Si O O Si O O O O O Si Si O O O O Si Si O O O O O O Si Si O O O O Si O Si O O O Hf Hf O Hf Hf O Hf Hf O O O O O O O O O Hf Hf Hf O O O O O O O Hf Hf Hf Hf O O O O Hf O O O Hf O O Hf O O O O O Hf O O O O O Hf O O O O Hf O Hf Hf Hf Hf O O O O O Hf O Y O O O O O Y Y Y", "tags": "1111100100001101100111010101011000010011100001010010110000011100101110112221112112112111112221111212111212121111121222121121221211121111121112211111111111", "positions_angstrom": [[4.281, 6.213, 14.092], [9.455, 6.679, 17.536], [0.823, 5.494, 10.085], [1.655, 0.165, 12.871], [7.141, 0.91, 9.919], [4.228, 0.771, 6.446], [3.615, 0.023, 8.801], [8.842, 5.348, 12.088], [8.544, 1.323, 6.562], [1.654, 8.799, 7.067], [7.317, 7.693, 6.544], [6.32, 3.353, 6.599], [6.719, 5.338, 9.997], [7.259, 3.8, 9.941], [10.498, 6.438, 8.988], [5.146, 7.046, 13.066], [7.594, 5.934, 11.254], [3.289, 8.769, 6.897], [4.272, 9.977, 7.416], [3.029, 7.168, 14.602], [1.164, 8.07, 12.49], [0.248, 2.297, 12.263], [1.027, 1.058, 6.278], [6.439, 2.389, 9.698], [3.034, 5.487, 8.463], [5.307, 2.39, 10.891], [7.544, 6.204, 7.186], [0.293, 6.204, 15.211], [8.376, 9.32, 8.427], [4.533, 1.704, 12.187], [9.282, 2.432, 13.01], [3.107, 3.1, 7.573], [0.102, 6.146, 7.408], [7.594, 2.522, 6.014], [7.888, 10.376, 6.146], [8.257, 1.259, 12.512], [9.104, 5.886, 6.879], [1.35, 9.315, 8.608], [1.608, 1.461, 11.917], [9.426, 10.354, 10.623], [10.351, 5.351, 11.37], [2.081, 4.222, 8.108], [1.308, 1.248, 7.883], [0.946, 4.78, 7.1], [2.177, 1.953, 5.5], [4.648, 0.122, 12.129], [8.712, 1.345, 8.207], [8.57, 10.231, 12.039], [7.343, 9.203, 7.147], [6.665, 4.953, 6.606], [0.943, 9.228, 14.904], [1.139, 9.95, 6.02], [7.352, 9.246, 11.963], [3.69, 6.192, 9.828], [8.544, 0.18, 9.331], [5.803, 9.532, 7.538], [6.145, 2.661, 8.077], [0.892, 7.412, 6.758], [7.179, 6.339, 8.765], [2.991, 2.281, 12.071], [1.198, 4.016, 9.479], [0.792, 9.384, 13.264], [2.012, 0.276, 8.995], [4.918, 3.121, 5.762], [2.252, 6.002, 10.775], [10.025, 1.533, 5.918], [1.605, 0.886, 10.399], [9.166, 6.443, 14.949], [5.09, 5.337, 10.163], [3.613, 2.255, 6.272], [4.142, 7.703, 10.0], [8.582, 7.898, 15.282], [2.079, 9.662, 21.652], [9.085, 7.991, 22.782], [0.346, 5.554, 21.173], [0.85, 6.007, 19.201], [9.049, 2.62, 20.53], [8.633, 2.772, 16.486], [9.094, 4.565, 21.679], [1.444, 2.561, 16.591], [5.485, 7.799, 18.991], [7.336, 6.746, 22.91], [8.616, 3.835, 12.543], [7.445, 1.054, 20.376], [5.583, 1.599, 22.356], [0.065, 1.024, 16.558], [7.145, 9.052, 19.155], [4.13, 9.809, 15.064], [9.249, 6.34, 13.283], [7.446, 0.828, 16.122], [3.826, 0.263, 22.189], [7.327, 0.263, 22.2], [5.582, 7.999, 22.775], [3.893, 9.136, 19.219], [3.836, 3.641, 20.139], [3.976, 1.918, 16.432], [8.857, 1.837, 18.418], [3.838, 9.185, 23.492], [5.424, 10.288, 17.325], [9.086, 1.595, 22.372], [0.317, 0.176, 18.423], [2.648, 8.734, 15.83], [3.837, 0.604, 18.402], [3.846, 5.558, 21.172], [3.825, 6.452, 19.313], [2.084, 1.599, 22.354], [7.336, 3.648, 20.144], [2.074, 7.092, 20.975], [3.671, 3.563, 14.941], [3.662, 1.109, 20.372], [9.083, 9.704, 17.774], [6.913, 3.457, 16.917], [2.089, 2.694, 20.583], [5.596, 4.571, 21.669], [8.353, 5.154, 15.468], [0.325, 0.261, 22.199], [5.576, 7.091, 20.969], [3.835, 6.744, 22.913], [9.31, 2.331, 14.604], [0.331, 9.181, 23.5], [3.297, 4.979, 13.468], [7.2, 0.448, 18.36], [7.325, 9.184, 23.5], [1.994, 2.592, 14.702], [2.095, 4.569, 21.67], [0.336, 6.74, 22.919], [5.494, 7.327, 17.149], [7.35, 5.555, 21.172], [0.311, 3.567, 20.166], [4.934, 2.173, 13.799], [10.379, 3.78, 17.023], [5.584, 9.664, 21.64], [5.319, 0.76, 15.535], [0.371, 8.777, 19.274], [0.75, 5.668, 17.212], [8.92, 7.88, 18.969], [5.597, 2.7, 20.601], [2.082, 7.994, 22.78], [5.576, 1.691, 18.823], [2.419, 4.383, 16.539], [0.251, 1.001, 20.301], [9.088, 7.088, 20.974], [9.079, 9.658, 21.654], [2.243, 7.856, 19.102], [7.259, 6.366, 19.169], [9.187, 9.941, 15.534], [2.011, 1.84, 18.478], [9.68, 9.765, 13.19], [2.074, 7.283, 17.174], [2.156, 9.922, 17.538], [5.013, 5.261, 15.214], [1.356, 6.136, 13.223], [6.722, 5.603, 16.823], [5.294, 8.66, 11.657]]}, "structure_after_r2SCAN": {"cell_angstrom": [10.5, 10.5, 29.0], "elements": "Si O Si O O O O Si Si Si O Si Si O O O O O Si O O O Si Si O O Si O O Si Si O Si O O O O O Si O O Si O O O O O Si Si O O O O Si Si O O O O O O Si Si O O O O Si O Si O O O Hf Hf O Hf Hf O Hf Hf O O O O O O O O O Hf Hf Hf O O O O O O O Hf Hf Hf Hf O O O O Hf O O O Hf O O Hf O O O O O Hf O O O O O Hf O O O O Hf O Hf Hf Hf Hf O O O O O Hf O Y O O O O O Y Y Y", "tags": "1111100100001101100111010101011000010011100001010010110000011100101110112221112112112111112221111212111212121111121222121121221211121111121112211111111111", "positions_angstrom": [[4.321, 6.292, 14.02], [9.509, 6.786, 17.468], [0.839, 5.509, 10.081], [1.688, 0.257, 12.876], [7.141, 0.914, 9.908], [4.228, 0.771, 6.446], [3.615, 0.023, 8.801], [8.865, 5.418, 12.078], [8.544, 1.323, 6.562], [1.654, 8.799, 7.067], [7.317, 7.693, 6.544], [6.32, 3.353, 6.599], [6.728, 5.344, 10.001], [7.285, 3.812, 9.924], [10.498, 6.438, 8.988], [5.171, 7.114, 12.974], [7.604, 5.964, 11.241], [3.289, 8.769, 6.897], [4.272, 9.977, 7.416], [3.077, 7.251, 14.535], [1.208, 8.16, 12.432], [0.266, 2.363, 12.205], [1.027, 1.058, 6.278], [6.458, 2.405, 9.689], [3.034, 5.487, 8.463], [5.327, 2.431, 10.867], [7.544, 6.204, 7.186], [0.331, 6.316, 15.154], [8.376, 9.32, 8.427], [4.546, 1.756, 12.156], [9.312, 2.496, 12.966], [3.107, 3.1, 7.573], [0.102, 6.146, 7.408], [7.594, 2.522, 6.014], [7.888, 10.376, 6.146], [8.285, 1.325, 12.468], [9.104, 5.886, 6.879], [1.35, 9.315, 8.608], [1.631, 1.526, 11.889], [9.451, 10.381, 10.605], [10.372, 5.395, 11.365], [2.081, 4.222, 8.108], [1.308, 1.248, 7.883], [0.946, 4.78, 7.1], [2.177, 1.953, 5.5], [4.652, 0.173, 12.095], [8.712, 1.345, 8.207], [8.604, 10.289, 12.025], [7.343, 9.203, 7.147], [6.665, 4.953, 6.606], [0.988, 9.285, 14.865], [1.139, 9.95, 6.02], [7.382, 9.31, 11.955], [3.708, 6.197, 9.817], [8.544, 0.18, 9.331], [5.803, 9.532, 7.538], [6.145, 2.661, 8.077], [0.892, 7.412, 6.758], [7.179, 6.339, 8.765], [3.013, 2.349, 12.009], [1.206, 4.024, 9.484], [0.833, 9.459, 13.232], [2.012, 0.276, 8.995], [4.918, 3.121, 5.762], [2.269, 6.026, 10.76], [10.025, 1.533, 5.918], [1.617, 0.899, 10.393], [9.205, 6.573, 14.9], [5.1, 5.333, 10.156], [3.613, 2.255, 6.272], [4.166, 7.708, 9.948], [8.613, 8.025, 15.224], [2.126, 9.745, 21.579], [9.132, 8.074, 22.709], [0.393, 5.637, 21.101], [0.889, 6.095, 19.128], [9.098, 2.711, 20.466], [8.668, 2.875, 16.428], [9.142, 4.648, 21.606], [1.493, 2.65, 16.514], [5.531, 7.891, 18.925], [7.383, 6.829, 22.837], [8.64, 3.908, 12.544], [7.49, 1.145, 20.304], [5.63, 1.682, 22.284], [0.133, 1.102, 16.493], [7.191, 9.142, 19.096], [4.176, 9.882, 15.021], [9.274, 6.449, 13.236], [7.498, 0.943, 16.068], [3.873, 0.346, 22.116], [7.374, 0.346, 22.128], [5.63, 8.082, 22.703], [3.94, 9.228, 19.151], [3.882, 3.729, 20.067], [4.015, 1.984, 16.364], [8.912, 1.936, 18.351], [3.885, 9.268, 23.419], [5.488, 10.379, 17.27], [9.133, 1.678, 22.299], [0.374, 0.267, 18.364], [2.697, 8.806, 15.779], [3.884, 0.7, 18.335], [3.893, 5.641, 21.099], [3.874, 6.541, 19.248], [2.132, 1.682, 22.281], [7.383, 3.735, 20.08], [2.121, 7.175, 20.902], [3.731, 3.654, 14.896], [3.713, 1.2, 20.3], [9.131, 9.802, 17.724], [6.96, 3.573, 16.867], [2.135, 2.781, 20.517], [5.643, 4.654, 21.596], [8.396, 5.277, 15.407], [0.372, 0.344, 22.126], [5.623, 7.174, 20.897], [3.882, 6.827, 22.84], [9.362, 2.385, 14.558], [0.378, 9.264, 23.428], [3.335, 5.061, 13.412], [7.25, 0.536, 18.303], [7.372, 9.267, 23.428], [2.044, 2.719, 14.626], [2.142, 4.652, 21.598], [0.383, 6.823, 22.846], [5.514, 7.433, 17.08], [7.398, 5.638, 21.099], [0.358, 3.657, 20.101], [4.965, 2.24, 13.742], [10.432, 3.871, 16.94], [5.632, 9.747, 21.567], [5.367, 0.824, 15.478], [0.425, 8.876, 19.215], [0.798, 5.758, 17.142], [8.972, 7.973, 18.903], [5.642, 2.786, 20.535], [2.129, 8.077, 22.708], [5.622, 1.789, 18.751], [2.474, 4.467, 16.48], [0.302, 1.095, 20.234], [9.136, 7.171, 20.901], [9.126, 9.741, 21.582], [2.294, 7.941, 19.038], [7.303, 6.461, 19.09], [9.242, 10.061, 15.491], [2.053, 1.924, 18.411], [9.725, 9.847, 13.162], [2.129, 7.357, 17.115], [2.209, 10.006, 17.471], [5.066, 5.354, 15.14], [1.4, 6.222, 13.176], [6.757, 5.712, 16.754], [5.326, 8.729, 11.581]]}, "run_times": ["melt and quench of 2 cells with the learned potential PET-MAD, 64 runs (154 atoms): 2,004 to 4,438 s each on 4 vCPUs (AMD EPYC, Intel Xeon).", "r²SCAN relaxation, 128 runs (154 atoms): 98 to 738 s each on 16 vCPUs (AMD EPYC, Intel Xeon).", "HSE06 single point, 4 runs (154 atoms): 364 to 607 s each on 16 vCPUs (AMD EPYC)."]}